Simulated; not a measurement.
{"formula": "AsTeO5", "space_group": "C2/c", "property": "plasma frequency and Fermi velocity", "method": {"name": "r²SCAN", "program": "The DFT code and BoltzTraP2 26.3.1", "known_error": "In our tests on 28 metals, its plasma frequencies missed the measured ones by 13% in the median and were mostly too high, most of all in the magnets Fe and FeSn, at 1.7 and 2.6 times the measured."}, "notes": ["BoltzTraP2 interpolated the bands from 5821 irreducible k-points. The sums over the Fermi surface are at 300 K, without spin–orbit coupling. The plasma frequency is Drude's, unscreened. All electrons are taken to have one mean free path λ, which isn't calculated. Correlations that make electrons heavier are left out."], "caution": "Some of these results are doubtful; see the notes after them.", "values": {"plasma_frequency_eV": 1.48, "rms_fermi_velocity_1e5_m_per_s": 4.51, "resistivity_times_mean_free_path_1e-16_ohm_m2": 107, "lowest_plasma_frequency_eV": 0.64, "highest_plasma_frequency_eV": 2.33, "resistivity_times_mean_free_path_along_best_axis_1e-16_ohm_m2": 45.6, "resistivity_times_mean_free_path_along_worst_axis_1e-16_ohm_m2": 439}, "structure": {"cell": {"a": 7.009, "b": 8.656, "c": 7.442, "beta": 115.43}, "sites": [["As", "4e", 0, 0.3258, 0.25], ["Te", "4a", 0, 0, 0], ["O", "4e", 0, 0.9299, 0.25], ["O", "8f", 0.1024, 0.2159, 0.1236], ["O", "8f", 0.1892, 0.4384, 0.4198]], "relaxed_in": "r²SCAN", "starting_structure": "a calculated one from the Alexandria database"}, "ground_state": {"method": "r²SCAN", "program": "dft", "energy_above_hull_meV_per_atom": 85, "magnetic_order": "none"}, "notes_on_the_results": {"notes": ["The plasma frequency is 2.33 eV at 2° from c, 0.83 along b and 0.64 at 2° from the normal to the bc plane, with a root mean square of 1.48. On their own k-mesh, these sums have 0.060 states per eV and atom at the Fermi level.", "The resistivity times λ is 45.6 × 10⁻¹⁶ Ω m² at 3° from c, 253 along b and 439 at 3° from the normal to the bc plane, with a harmonic mean of 107.", "In this method it has few carriers, whose number rests on a slight overlap of the bands, so these figures are only rough.", "The remaining notes are on the crystal's structure and ground state.", "By the formula's charges, its Te has a partly filled s shell, so in the real crystal those ions may split into two valences and open a gap. In our tests BaBiO₃, SrBiO₃ and BiO₂ were metals with one Bi site, but had gaps in lower forms with two."]}, "run_times": {"this_property": ["r²SCAN single point with band energies, 13 runs (14 atoms, 245 k-points): from 12 s (bands at 114 k-points) to 49 s (bands at 1,455 k-points) on 16 vCPUs (AMD EPYC), summing to 6.3 min.", "BoltzTraP2, band interpolation and Boltzmann transport, 4 runs (14 atoms, 2 bands): from 4 s (114 irreducible k-points) to 30 s (2,352 irreducible k-points) on 4 vCPUs (AMD EPYC), summing to 42 s.", "BoltzTraP2, band interpolation and Boltzmann transport (14 atoms, 2 bands, 5,821 irreducible k-points): 74 s on 32 vCPUs (Intel Xeon).", "Together these used 2.4 vCPU-hours."]}}